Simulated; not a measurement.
{"formula": "ZnGaAlF6", "space_group": "P312", "property": "band gap", "method": {"name": "HSE06, without phonons or spin–orbit coupling, but for the values that name the coupling", "program": "dft"}, "notes": ["HSE06's band edges were sought on its k-mesh, at points where the ground state's bands lie at or near their edges, and where its own levels pointed to a narrower gap. So a place that symmetry doesn't fix is usually taken from those bands, and is only rough.", "Coordinates of k are in the reciprocal axes of the conventional cell."], "structure": {"cell": {"a": 5.162, "c": 5.583}, "sites": [["Zn", "1a", 0, 0, 0], ["Ga", "1d", "1/3", "2/3", 0.5], ["Al", "1e", "2/3", "1/3", 0], ["F", "6l", 0.3644, 0.0572, 0.8156]], "relaxed_in": "r²SCAN", "starting_structure": "a calculated one from the Alexandria database"}, "values": {"band_gap_eV": 5.54, "gap_type": "indirect", "valence_top_at": "near k = (0.33, 0.33, 0.19)", "conduction_bottom_at": "A", "least_direct_gap_eV": 5.72, "least_direct_gap_at": "A", "band_gap_with_spin_orbit_eV": 5.53}, "ground_state": {"method": "r²SCAN", "program": "dft", "energy_above_hull_meV_per_atom": 118, "band_gap_eV": 4.73, "magnetic_order": "none"}, "notes_on_the_results": {"notes": ["The gap with spin–orbit coupling is HSE06's, less the 0.01 eV that the coupling takes from the gap in r²SCAN on this structure."], "on_the_method": {"known_error": "In our tests on ten ionic halides to which it gave 4 to 6 eV, HSE06 was 1.1 to 2.6 eV narrower than the measured band gap."}}, "run_times": {"this_property": ["HSE06 single point with band energies (9 atoms, 4×4×4 k-mesh, bands at 1 k-point): 13 s on 16 vCPUs (AMD EPYC).", "r²SCAN+SOC single point with band energies (9 atoms, 81 k-points, with a search for the band edges over many further k-points): 12 s on 16 vCPUs (AMD EPYC).", "Together these used 6.7 vCPU-minutes.", "Of these, the runs added for a study of the band edges with spin–orbit coupling (methods run: r²SCAN+SOC) used 3.2 vCPU-minutes.", "A calculation may also rest on runs that weren't added for it."]}}